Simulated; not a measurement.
{"material": "amorphous SiO₂/largely crystalline HfO₂ with an oxide layer of 50% B and 50% V", "family": "dipole layers between amorphous silica and largely crystalline hafnia", "design": {"dopant": "B", "codopant": "V", "share": 50}, "added_cations_1e14_per_cm2": {"B": 3.63, "V": 3.63}, "method": "Learned potentials made this structure. NEP89 quenched the two films, and PET-MAD relaxed them, and then, with every mass set to 25 u, melted the middle of the stack at 5000 K, held it at 3200 K for 4.5 ps, cooled it to 1400 K in 9 ps and then to 100 K, and relaxed it. r²SCAN at 500 eV (PAW, Γ point, dipole correction) then relaxed it for up to 12 steps, towards 0.12 eV/Å. Atoms tagged 0 stayed where the potentials put them, and those tagged 2 moved as one body. The undoped stacks' and crystalline oxides' values were calculated beforehand in the DFT code, with the same PAW files. A threshold shift is the vacuum step of a blank, which is the same stack with a layer of HfO₂, less this stack's.", "check_against_measurements": "This method missed its check: for six elements, differences between mean shifts were 0.32 V off, where 0.25 was allowed and predicting no change gives 0.44. That supports a large change's direction, and not its size. The other quantities are unchecked. No measured shift was compared for B. No measured shift was compared for V.", "limits": "There is no silicon channel, gate metal or fixed charge, and the layer was put at the interface by hand. The potentials have no explicit long-range electrostatics. PET-MAD's energies favour large dipoles more than r²SCAN's do, so it probably exaggerates differences between layers. The slab's free faces can set its gap. The melt's height is fixed by an assumed volume for each oxide, which the added thickness mostly repeats.", "note": "This is one small glass. Its step scatters from glass to glass by 0.6 to 1.2 V, depending on the layer, so only the mean of many is a prediction. A state's shares are as the DFT code divides it among the atoms, and another division would give other shares.", "zero_of_the_shifts": "The blank only adds HfO₂ to HfO₂, which should shift nothing, yet its vacuum step lies 0.26 ± 0.05 V from that of the stack with no layer, for an unknown cause. So the zero of these shifts is unsure by about that much, and those from the blank were mostly more negative than the measured ones. This layer's mean shift is negative from the blank and positive from the stack with no layer, so the calculation doesn't show which way it moves a threshold.", "threshold_shift_of_all_cells_V": {"mean": -0.164, "standard_error": 0.074, "cells": 119, "mean_from_the_stack_with_no_layer": 0.111}, "r2SCAN": {"vacuum_step_hafnia_less_silica_eV": -1.389, "slab_gap_eV": 2.304, "highest_filled_state_shares": {"O": 0.93, "Si": 0.0, "Hf": 0.04, "V": 0.03, "B": 0.0}, "lowest_empty_state_shares": {"O": 0.27, "Si": 0.01, "Hf": 0.0, "V": 0.71, "B": 0.01}, "threshold_shift_V": -0.388, "largest_force_left_eV_per_angstrom": 0.107, "dopants": {"B": {"effective_coordination_number": 2.96, "oxygen_bond_angstrom": 1.376, "share_of_its_oxygens_on_Si": 0.5, "share_of_its_oxygens_on_Hf": 0.33}, "V": {"effective_coordination_number": 3.79, "oxygen_bond_angstrom": 1.721, "share_of_its_oxygens_on_Si": 0.25, "share_of_its_oxygens_on_Hf": 0.56}}, "Si_O_Si_bridges": 40, "oxygens_on_one_Si": 16, "O_O_bonds": 0}, "structure_from_the_learned_potentials": {"cell_angstrom": [10.5, 10.5, 30.0], "elements": "O O Si O Si Si Si O O O O Si O O O O O O O Si O Si O Si O Si Si O O Si O Si O O O O O Si O O Si O Si Si O O Si O O O O Si Si O O O Si O Si O O O O O O O O Si O Si Si O O O O O Hf O O Hf Hf Hf O O Hf O O O O O Hf O O Hf Hf Hf Hf O O O O O Hf O Hf O O O Hf O O O O O O O Hf Hf Hf Hf Hf O Hf Hf O O O O O O Hf O O Hf O O O Hf O O Hf O O O V O O O O O V O V B V O O O O B B O B O O O O O", "tags": "101011100100100101101010100100100100001110111010000001001110011101100010112121111111211222211212121111211221211222221111112121111111211112211111111111111111111111111111", "positions_angstrom": [[3.605, 1.447, 10.226], [4.858, 1.587, 7.794], [4.933, 6.841, 9.71], [4.294, 5.002, 6.872], [0.414, 3.151, 11.642], [3.453, 2.385, 11.556], [5.259, 0.058, 16.206], [9.667, 4.363, 6.277], [8.791, 8.791, 8.42], [1.994, 3.093, 11.476], [9.619, 6.216, 7.94], [8.195, 3.984, 6.898], [4.349, 5.767, 10.77], [8.882, 0.385, 5.326], [7.023, 5.058, 6.542], [10.283, 3.858, 10.329], [2.601, 3.229, 6.061], [3.508, 1.626, 12.956], [8.013, 2.754, 10.861], [2.325, 1.642, 6.162], [4.222, 0.241, 14.964], [7.65, 1.052, 6.171], [6.281, 5.383, 12.674], [9.894, 7.629, 8.677], [2.147, 9.993, 13.466], [5.708, 5.776, 7.129], [1.197, 8.036, 6.401], [8.811, 6.375, 13.44], [0.794, 8.129, 7.998], [0.125, 5.529, 6.846], [5.385, 8.068, 10.664], [8.999, 10.402, 8.426], [2.305, 1.253, 7.765], [6.543, 9.655, 15.92], [0.942, 1.291, 5.419], [7.701, 0.554, 7.723], [5.988, 5.991, 8.717], [3.509, 1.893, 8.672], [7.819, 0.193, 11.801], [6.182, 8.94, 12.713], [4.815, 4.965, 12.09], [0.524, 9.231, 5.548], [7.716, 9.108, 12.221], [2.907, 0.726, 14.137], [3.736, 5.199, 13.322], [8.339, 3.732, 8.494], [9.693, 7.683, 13.942], [3.242, 3.494, 8.681], [4.696, 9.592, 7.238], [5.389, 7.23, 6.468], [7.774, 2.646, 6.119], [4.857, 0.524, 6.536], [4.173, 8.086, 7.145], [8.256, 5.518, 10.589], [3.883, 7.493, 8.639], [3.593, 0.827, 5.553], [8.681, 4.032, 10.044], [1.81, 1.529, 15.054], [7.357, 5.727, 13.861], [1.544, 5.079, 7.506], [6.196, 0.616, 5.638], [10.139, 1.74, 11.944], [4.691, 3.423, 11.63], [9.938, 7.216, 10.238], [0.556, 6.672, 5.78], [9.311, 0.582, 9.823], [3.994, 8.023, 12.643], [10.387, 0.167, 5.906], [2.803, 8.039, 6.285], [2.924, 4.26, 7.276], [8.767, 1.316, 11.144], [10.269, 0.291, 7.516], [4.993, 2.682, 21.528], [8.493, 1.002, 21.84], [6.102, 4.406, 22.851], [2.144, 9.911, 18.247], [1.827, 6.153, 23.828], [5.127, 6.142, 21.104], [7.768, 9.61, 20.312], [1.55, 6.176, 19.669], [4.929, 5.586, 19.036], [9.05, 0.75, 19.85], [10.047, 2.308, 15.033], [8.477, 7.847, 21.897], [9.512, 0.904, 23.605], [0.541, 0.742, 20.676], [9.649, 7.989, 15.534], [6.1, 0.906, 22.858], [8.298, 2.654, 23.952], [3.156, 7.904, 23.789], [6.99, 6.159, 22.232], [8.242, 6.081, 16.778], [5.279, 1.502, 17.006], [1.827, 9.65, 23.831], [4.019, 7.897, 21.902], [6.99, 2.655, 22.233], [1.41, 2.57, 20.146], [8.296, 6.148, 23.948], [5.468, 7.165, 17.83], [7.413, 2.803, 20.173], [0.425, 7.742, 20.527], [3.198, 5.864, 17.806], [9.514, 4.404, 23.592], [3.127, 7.775, 19.803], [3.57, 0.918, 18.36], [3.152, 0.902, 23.778], [0.075, 2.646, 22.889], [3.708, 7.089, 15.451], [6.99, 9.656, 22.236], [8.491, 4.341, 21.887], [2.626, 6.204, 21.96], [8.296, 9.65, 23.958], [0.074, 6.152, 22.892], [0.074, 9.65, 22.901], [6.1, 7.906, 22.859], [0.787, 4.399, 24.665], [4.022, 4.418, 21.955], [4.14, 0.899, 21.973], [0.086, 9.005, 16.997], [9.078, 4.368, 19.961], [2.483, 8.153, 13.966], [0.053, 4.078, 12.961], [9.512, 7.904, 23.601], [8.911, 7.879, 19.826], [3.154, 4.406, 23.777], [5.802, 3.926, 18.459], [5.39, 1.216, 19.469], [2.532, 9.461, 21.95], [5.178, 4.681, 15.633], [7.955, 4.209, 14.328], [6.974, 7.791, 16.612], [5.03, 9.635, 21.429], [0.787, 0.904, 24.674], [3.132, 8.056, 17.425], [7.794, 1.292, 18.196], [0.054, 0.356, 16.245], [8.823, 3.932, 17.848], [1.826, 2.651, 23.826], [0.786, 7.899, 24.673], [3.014, 0.77, 20.265], [1.471, 9.516, 20.122], [3.31, 4.692, 20.0], [0.593, 4.525, 20.515], [2.527, 2.765, 21.927], [9.57, 5.264, 17.261], [1.908, 8.712, 15.901], [0.721, 7.434, 13.467], [8.461, 8.314, 17.855], [2.304, 2.402, 18.38], [9.939, 2.562, 19.56], [9.673, 3.869, 14.43], [7.917, 7.836, 11.203], [3.867, 5.357, 15.072], [2.234, 5.029, 17.166], [6.447, 2.214, 18.654], [6.712, 6.775, 14.882], [1.206, 7.548, 18.011], [10.105, 9.664, 19.024], [10.294, 4.941, 15.546], [5.149, 8.336, 12.016], [8.7, 6.827, 10.736], [8.918, 8.959, 13.289], [0.509, 1.339, 15.473], [1.086, 4.904, 17.84], [9.784, 6.076, 18.92], [2.48, 4.597, 15.9], [7.639, 6.124, 20.215], [4.391, 9.697, 17.322]]}, "structure_after_r2SCAN": {"cell_angstrom": [10.5, 10.5, 30.0], "elements": "O O Si O Si Si Si O O O O Si O O O O O O O Si O Si O Si O Si Si O O Si O Si O O O O O Si O O Si O Si Si O O Si O O O O Si Si O O O Si O Si O O O O O O O O Si O Si Si O O O O O Hf O O Hf Hf Hf O O Hf O O O O O Hf O O Hf Hf Hf Hf O O O O O Hf O Hf O O O Hf O O O O O O O Hf Hf Hf Hf Hf O Hf Hf O O O O O O Hf O O Hf O O O Hf O O Hf O O O V O O O O O V O V B V O O O O B B O B O O O O O", "tags": "101011100100100101101010100100100100001110111010000001001110011101100010112121111111211222211212121111211221211222221111112121111111211112211111111111111111111111111111", "positions_angstrom": [[3.573, 1.348, 10.193], [4.858, 1.587, 7.794], [4.898, 6.777, 9.716], [4.294, 5.002, 6.872], [0.376, 3.05, 11.664], [3.394, 2.198, 11.571], [5.074, -0.35, 16.204], [9.667, 4.363, 6.277], [8.791, 8.791, 8.42], [1.948, 2.92, 11.49], [9.619, 6.216, 7.94], [8.195, 3.984, 6.898], [4.324, 5.637, 10.727], [8.882, 0.385, 5.326], [7.023, 5.058, 6.542], [10.259, 3.781, 10.362], [2.601, 3.229, 6.061], [3.417, 1.356, 12.93], [7.971, 2.694, 10.849], [2.325, 1.642, 6.162], [4.104, -0.12, 14.917], [7.65, 1.052, 6.171], [6.231, 5.166, 12.596], [9.894, 7.629, 8.677], [2.01, 9.717, 13.467], [5.708, 5.776, 7.129], [1.197, 8.036, 6.401], [8.696, 6.198, 13.382], [0.794, 8.129, 7.998], [0.125, 5.529, 6.846], [5.317, 7.968, 10.723], [8.999, 10.402, 8.426], [2.305, 1.253, 7.765], [6.355, 9.233, 15.977], [0.942, 1.291, 5.419], [7.701, 0.554, 7.723], [5.988, 5.991, 8.717], [3.509, 1.893, 8.672], [7.796, 0.1, 11.828], [6.152, 8.826, 12.752], [4.742, 4.811, 12.053], [0.524, 9.231, 5.548], [7.68, 9.012, 12.24], [2.806, 0.445, 14.108], [3.656, 5.028, 13.286], [8.339, 3.732, 8.494], [9.582, 7.469, 13.936], [3.242, 3.494, 8.681], [4.696, 9.592, 7.238], [5.389, 7.23, 6.468], [7.774, 2.646, 6.119], [4.857, 0.524, 6.536], [4.173, 8.086, 7.145], [8.262, 5.469, 10.583], [3.883, 7.493, 8.639], [3.593, 0.827, 5.553], [8.663, 3.978, 10.054], [1.743, 1.22, 15.081], [7.293, 5.465, 13.798], [1.544, 5.079, 7.506], [6.196, 0.616, 5.638], [10.063, 1.667, 11.981], [4.607, 3.254, 11.657], [9.917, 7.205, 10.234], [0.556, 6.672, 5.78], [9.288, 0.552, 9.837], [3.978, 7.844, 12.73], [10.387, 0.167, 5.906], [2.803, 8.039, 6.285], [2.924, 4.26, 7.276], [8.707, 1.25, 11.16], [10.269, 0.291, 7.516], [4.718, 2.183, 21.531], [8.21, 0.51, 21.843], [5.822, 3.909, 22.846], [1.911, 9.451, 18.249], [1.547, 5.655, 23.823], [4.858, 5.66, 21.118], [7.52, 9.122, 20.322], [1.308, 5.702, 19.672], [4.721, 5.123, 19.037], [8.799, 0.261, 19.865], [9.995, 2.012, 15.02], [8.188, 7.337, 21.891], [9.232, 0.407, 23.601], [0.285, 0.249, 20.714], [9.484, 7.683, 15.539], [5.82, 0.409, 22.853], [8.018, 2.156, 23.948], [2.877, 7.407, 23.784], [6.71, 5.661, 22.228], [8.069, 5.661, 16.777], [5.077, 1.088, 17.018], [1.548, 9.153, 23.826], [3.749, 7.404, 21.91], [6.711, 2.158, 22.228], [1.144, 2.075, 20.15], [8.016, 5.651, 23.943], [5.252, 6.739, 17.856], [7.152, 2.331, 20.176], [0.168, 7.272, 20.529], [3.02, 5.442, 17.786], [9.234, 3.907, 23.588], [2.86, 7.328, 19.831], [3.317, 0.487, 18.346], [2.873, 0.405, 23.774], [-0.204, 2.149, 22.885], [3.575, 6.741, 15.464], [6.711, 9.159, 22.231], [8.22, 3.86, 21.876], [2.348, 5.707, 21.952], [8.016, 9.153, 23.954], [-0.205, 5.654, 22.887], [-0.206, 9.153, 22.896], [5.82, 7.409, 22.855], [0.507, 3.902, 24.661], [3.749, 3.92, 21.952], [3.866, 0.397, 21.979], [-0.047, 8.65, 16.998], [8.82, 3.869, 19.947], [2.383, 7.888, 13.976], [0.072, 3.947, 13.015], [9.233, 7.407, 23.597], [8.657, 7.392, 19.827], [2.875, 3.909, 23.773], [5.585, 3.47, 18.46], [5.137, 0.758, 19.467], [2.278, 8.997, 21.958], [5.036, 4.353, 15.618], [7.921, 3.948, 14.222], [6.761, 7.355, 16.635], [4.764, 9.137, 21.419], [0.507, 0.407, 24.67], [2.942, 7.621, 17.439], [7.557, 0.809, 18.226], [-0.034, 0.021, 16.225], [8.687, 3.47, 17.799], [1.546, 2.154, 23.821], [0.506, 7.401, 24.668], [2.76, 0.306, 20.245], [1.232, 9.034, 20.126], [3.075, 4.225, 19.973], [0.335, 4.04, 20.501], [2.253, 2.276, 21.925], [9.402, 4.846, 17.276], [1.758, 8.337, 15.902], [0.613, 7.206, 13.471], [8.212, 7.844, 17.899], [2.018, 1.924, 18.369], [9.68, 2.064, 19.579], [9.632, 3.587, 14.419], [7.873, 7.772, 11.184], [3.724, 5.027, 15.056], [2.054, 4.624, 17.138], [6.195, 1.738, 18.629], [6.582, 6.417, 14.865], [0.991, 7.109, 17.987], [9.88, 9.208, 19.011], [10.167, 4.672, 15.553], [5.11, 8.199, 12.087], [8.683, 6.785, 10.717], [8.874, 8.799, 13.31], [0.427, 1.024, 15.473], [0.91, 4.472, 17.823], [9.563, 5.599, 18.944], [2.327, 4.231, 15.861], [7.352, 5.624, 20.184], [4.144, 9.297, 17.272]]}, "run_times": ["melt and quench of 2 cells with the learned potential PET-MAD, 64 runs (168 atoms): 3,073 to 8,856 s each on 4 vCPUs (AMD EPYC, Intel Xeon).", "r²SCAN relaxation, 128 runs (168 atoms): 133 to 904 s each on 16 vCPUs (AMD EPYC, Intel Xeon).", "HSE06 single point, 4 runs (168 atoms): 426 to 1,150 s each on 16 vCPUs (AMD EPYC, Intel Xeon)."]}